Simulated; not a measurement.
{"formula": "SiAsS3", "space_group": "C2/m", "property": "orbital make-up of the electronic states", "method": {"name": "r²SCAN+rVV10, with Löwdin's projections of the states", "program": "our DFT code", "known_error": "In our tests on 61 crystals, our DFT code and VASP agreed within 0.05 eV on a centre and 1 point on a share nine times in ten, but another choice of orbitals often changes a share by 10 to 60% of itself, and typically moves a centre by 0.1 eV, or by 0.3 for an early metal's d and 0.7 for a metal's p."}, "notes": ["Our DFT code projects the states on free atoms' orbitals, made orthogonal by Löwdin's method, and our own script averages over energy, so counts and shares are approximate.", "A shell's centre is the mean energy of the middle 80% of its filled states, over all its element's atoms, and its marks are the means around their 10% and 90% points. Its count includes its share of the bonds, so a formally empty shell has one too.", "Energies are from the valence-band top, and states are counted down to −17 eV. A shell may have gaps between its marks, so its centre is a mean and needn't be a level. Weight in a distant band can pull a mark far out, and the centre too.", "The shares of the highest filled and the lowest empty state are means over any states that are degenerate with them. Those within 0.3 eV can differ, since a flatter band nearby can outweigh that state.", "The rest of the states lies in shells that aren't named, such as most elements' outer s, or in no orbital, as between the atoms.", "The remaining notes are on the crystal's structure and ground state.", "The gap in r²SCAN+rVV10 is typically 20 to 30% too narrow, by our tests."], "structure": {"cell": {"a": 13.518, "b": 3.459, "c": 9.608, "beta": 96.92}, "sites": [["Si", "4i", 0.0934, 0, 0.3086], ["As", "4i", 0.4088, 0, 0.0438], ["S", "4i", 0.0616, 0, 0.7626], ["S", "4i", 0.1726, 0, 0.1316], ["S", "4i", 0.3669, 0, 0.5594]], "relaxed_in": "r²SCAN+rVV10", "starting_structure": "a calculated one from the Alexandria database"}, "values": {"filled_shells": {"Si 3p": {"electrons_per_atom": 2.2, "centre_eV": null, "lower_mark_eV": null, "upper_mark_eV": -3.2}, "As 4s": {"electrons_per_atom": 1.9, "centre_eV": -9.95, "lower_mark_eV": -14.5, "upper_mark_eV": -1.4}, "As 4p": {"electrons_per_atom": 2.7, "centre_eV": null, "lower_mark_eV": null, "upper_mark_eV": -1.5}, "S 3p": {"electrons_per_atom": 4.5, "centre_eV": -3.27, "lower_mark_eV": -6.9, "upper_mark_eV": -1.0}}, "shares_within_0.3_eV_of_the_valence_band_top_percent": {"S 3p": 78, "As 4s": 13, "As 4p": 4, "Si 3p": 1, "the rest": 3}, "shares_within_0.3_eV_of_the_conduction_band_bottom_percent": {"As 4p": 55, "S 3p": 17, "Si 3p": 11, "As 4s": 1, "the rest": 16}, "shares_of_the_highest_filled_state_percent": {"S 3p": 82, "As 4s": 14, "As 4p": 1, "Si 3p": 1, "the rest": 2}, "shares_of_the_lowest_empty_state_percent": {"As 4p": 76, "Si 3p": 7, "As 4s": 3, "S 3p": 3, "the rest": 11}}, "ground_state": {"method": "r²SCAN+rVV10", "program": "our DFT code", "energy_above_hull_meV_per_atom": 97, "magnetic_order": "none"}, "notes_on_the_results": {"notes": ["Part of Si 3p lies far down, among the s bands, which pull its lower mark down to −13.9 eV, and can pull its centre too, which comes out at −7.38 eV, so neither is given as a value.", "Part of As 4p lies far down, among the s bands, which pull its lower mark down to −10.9 eV, and can pull its centre too, which comes out at −4.36 eV, so neither is given as a value."]}, "run_times": {"this_property": ["Our DFT code, r²SCAN+rVV10 single point with density of states (10 atoms, 192 k-points, 1,734-point k-mesh for the density of states): 28 s on 16 vCPUs (AMD EPYC)."]}}